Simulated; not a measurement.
{"formula": "La3RuIn", "space_group": "P2_1/m", "property": "relaxed structure and formation energy", "method": {"name": "r²SCAN", "program": "dft", "known_error": "On alloys and other crystals with few anions or none in our tests, it missed measured formation enthalpies by 0.05 eV per atom and volumes by 1.5% on average. Its competing phases and elements may have used any of our builds. Put on one zero, their energies agreed within 0.13 meV per atom in nine of ten, but about one magnetic run in fifty ended in another state."}, "notes": ["The hull is built from a list of measured and predicted phases of these elements, in the same method. Most of those were relaxed by a learned potential and then loosely by DFT, which in a few left the potential's cell as it was.", "In our tests the cohesive energies of 22 transition metals missed by 0.4 eV per atom on average, and a compound carries its elements' errors in proportion.", "The states at the Fermi level are averaged over about 0.1 eV.", "A label such as La1 counts that element's sites, in the structure's order.", "The formation energy is relative to double hcp La, hcp Ru and tetragonal In."], "structure": {"cell": {"a": 6.17, "b": 7.341, "c": 7.143, "beta": 110.37}, "sites": [["La", "2e", 0.1631, 0.25, 0.1579], ["La", "4f", 0.2982, 0.0085, 0.714], ["Ru", "2e", 0.6432, 0.25, 0.043], ["In", "2e", 0.783, 0.25, 0.6999]], "relaxed_in": "r²SCAN", "before_relaxation": {"source": "a calculated one from the Alexandria database", "space_group": "P2_1/m", "cell": {"a": 6.075, "b": 7.43, "c": 7.291, "beta": 113.38}, "sites": [["La", "2e", 0.1562, 0.25, 0.1509], ["La", "4f", 0.2938, 0.0153, 0.7166], ["Ru", "2e", 0.6488, 0.25, 0.0167], ["In", "2e", 0.7688, 0.25, 0.6781]]}}, "values": {"formation_energy_eV_per_atom": -0.453, "energy_above_hull_meV_per_atom": 50, "cohesive_energy_eV_per_atom": 4.55, "band_gap_eV": 0.0, "states_at_fermi_level_per_eV_per_atom": 0.71, "unenhanced_sommerfeld_coefficient_mJ_per_K2_per_mol_of_atoms": 1.67, "density_g_per_cm3": 6.93, "volume_Å3_per_atom": 30.33, "magnetic_order": "none", "dimensions_of_bonding": 3, "is_polar": false, "nearest_neighbours_Å": {"La–Ru": 2.51, "Ru–In": 2.87}, "neighbours": {"La1": "2 Ru at 3.02 and 3.34 Å, 3 In (1 at 3.30 and 2 at 3.79 Å) and 6 La (2 at 3.66, 2 at 3.79 and 2 at 3.97 Å)", "La2": "2 Ru at 2.51 and 3.12 Å, 3 In (1 at 3.40, 1 at 3.51 and 1 at 3.61 Å) and 7 La at 3.55 to 3.98 Å", "Ru": "6 La (2 at 2.51 and 4 at 3.02 to 3.34 Å, the nearest two 98° apart) and 1 In at 2.87 Å", "In": "1 Ru at 2.87 Å and 9 La at 3.30 to 3.79 Å"}, "lowest_mixture_of_other_formulas": [{"formula": "La9Ru4In5", "space_group": "I4/mmm", "share_of_atoms": 0.4, "formation_energy_eV_per_atom": -0.525, "structure_is_from": "OQMD"}, {"formula": "La8RuIn3", "space_group": "P6_3mc", "share_of_atoms": 0.356, "formation_energy_eV_per_atom": -0.482, "structure_is_by_analogy": true}, {"formula": "La2Ru", "space_group": "Pnma", "share_of_atoms": 0.244, "formation_energy_eV_per_atom": -0.319, "structure_is_from": "OQMD"}], "energy_above_that_mixture_meV_per_atom": 7}, "notes_on_the_results": {"notes": ["DFT reaches this structure both by itself and after a learned potential has taken the relaxation's first steps. No distortion of lower symmetry was looked for, except any that an order of spins or orbitals brings, so the crystal may be unstable against one.", "The crystal lies 50 meV per atom above another structure of this formula, one from OQMD in space group P6_3/mmc. That structure has a formation energy of −0.502 eV per atom and 30.1 Å³ per atom, and is listed with 10 atoms in its primitive cell. On its own mesh of k-points, that structure's gap is zero in r²SCAN.", "No lower state came from starting with parallel spins."]}, "run_times": {"relaxation_and_ground_state": ["The learned potential PET-MAD, first guess at the structure, which DFT may not use (10 atoms): 13 s on 4 vCPUs (AMD EPYC).", "r²SCAN single point, 3 runs (10 atoms): from 14 s (120 k-points, light settings) to 82 s (36 k-points, spin-polarised) on 4 vCPUs, summing to 2.1 min.", "r²SCAN single point, 3 runs (10 atoms): from 8 s to 18 s (both of those: 120 k-points, spin-polarised, light settings) on 16 vCPUs, summing to 36 s.", "r²SCAN relaxation, 2 runs (10 atoms): 15 s (48 k-points, 7 steps) and 36 s (150 k-points, 8 steps) on 16 vCPUs (Intel Xeon).", "r²SCAN single point with band energies (10 atoms, 160 k-points, bands at 243 k-points): 13 s on 16 vCPUs (AMD EPYC).", "Together these used 36 vCPU-minutes."]}}